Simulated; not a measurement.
{"formula": "NH4Sb4F13", "space_group": "I-4", "property": "orbital make-up of the electronic states", "method": {"name": "r²SCAN, with Löwdin's projections of the states", "program": "our DFT code", "known_error": "In our tests on 61 crystals, our DFT code and VASP agreed within 0.05 eV on a centre and 1 point on a share nine times in ten, but another choice of orbitals often changes a share by 10 to 60% of itself, and typically moves a centre by 0.1 eV, or by 0.3 for an early metal's d and 0.7 for a metal's p."}, "notes": ["Our DFT code projects the states on free atoms' orbitals, made orthogonal by Löwdin's method, and our own script averages over energy, so counts and shares are approximate.", "A shell's centre is the mean energy of the middle 80% of its filled states, over all its element's atoms, and its marks are the means around their 10% and 90% points. Its count includes its share of the bonds, so a formally empty shell has one too.", "What a shell has below the lowest energy that is counted, as in the 2s bands of N, O and F, is left out, so its count can be short.", "Energies are from the valence-band top, and states are counted down to −12 eV, or −17 for Sb 5s. A shell may have gaps between its marks, so its centre is a mean and needn't be a level. Weight in a distant band can pull a mark far out, and the centre too.", "The shares of the highest filled and the lowest empty state are means over any states that are degenerate with them. Those within 0.3 eV can differ, since a flatter band nearby can outweigh that state.", "The rest of the states lies in shells that aren't named, such as most elements' outer s, or in no orbital, as between the atoms.", "These states are calculated without spin–orbit coupling, which would split Sb 5p.", "The remaining notes are on the crystal's structure and ground state.", "In a crystal of molecules, the gap in r²SCAN was typically 35 to 45% narrower than by G₀W₀ in our tests."], "structure": {"cell": {"a": 9.541, "c": 6.489}, "sites": [["N", "2a", 0, 0, 0], ["H", "8g", 0.0362, 0.0787, 0.0926], ["Sb", "8g", 0.0234, 0.7012, 0.497], ["F", "2c", 0, 0.5, 0.25], ["F", "8g", 0.0833, 0.6327, 0.9044], ["F", "8g", 0.0728, 0.1502, 0.6554], ["F", "8g", 0.0961, 0.2316, 0.2725]], "relaxed_in": "r²SCAN", "starting_structure": "a calculated one from the Open Quantum Materials Database"}, "values": {"filled_shells": {"N 2p": {"electrons_per_atom": 4.2, "centre_eV": -6.64, "lower_mark_eV": -6.9, "upper_mark_eV": -5.2}, "H 1s": {"electrons_per_atom": 0.4, "centre_eV": -6.65, "lower_mark_eV": -7.0, "upper_mark_eV": -6.3}, "Sb 5s": {"electrons_per_atom": 1.7, "centre_eV": -4.81, "lower_mark_eV": -8.1, "upper_mark_eV": -0.3}, "Sb 5p": {"electrons_per_atom": 1.1, "centre_eV": -3.5, "lower_mark_eV": -4.9, "upper_mark_eV": -0.4}, "F 2p": {"electrons_per_atom": 5.6, "centre_eV": -3.14, "lower_mark_eV": -5.3, "upper_mark_eV": -1.8}}, "shares_within_0.3_eV_of_the_valence_band_top_percent": {"F 2p": 49, "Sb 5s": 34, "Sb 5p": 15, "the rest": 1}, "shares_within_0.3_eV_of_the_conduction_band_bottom_percent": {"Sb 5p": 76, "F 2p": 12, "H 1s": 1, "the rest": 11}, "shares_of_the_highest_filled_state_percent": {"F 2p": 48, "Sb 5s": 35, "Sb 5p": 15, "the rest": 2}, "shares_of_the_lowest_empty_state_percent": {"Sb 5p": 76, "F 2p": 11, "H 1s": 1, "the rest": 12}}, "ground_state": {"method": "r²SCAN", "program": "our DFT code", "energy_above_hull_meV_per_atom": 0, "magnetic_order": "none"}, "run_times": {"this_property": ["Our DFT code, r²SCAN single point with density of states (22 atoms, 5×5×5 k-mesh, 11×11×11 k-mesh for the density of states): 94 s on 16 vCPUs (Intel Xeon)."]}}